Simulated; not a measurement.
{"formula": "K2LiIrCl6", "space_group": "P-3m1", "property": "spin–orbit splittings at the band edges", "method": {"name": "r²SCAN with spin–orbit coupling", "program": "dft", "known_error": "In our tests on 11 semiconductors with no atom heavier than tellurium, r²SCAN's split-off energies were typically 5% under the measured ones (in Carrier and Wei, arXiv:cond-mat/0403409), while its gaps are usually too narrow, and its spin splittings have had only one test against measurement (Sakano et al., arXiv:1205.3005)."}, "notes": ["The bands, and so the gap, were made self-consistent with spin–orbit coupling, with no atom moved.", "The crystal has an inversion, which with time reversal keeps every level twofold, so no band's spins are split.", "The remaining notes are on the crystal's structure and ground state.", "In our tests on compounds of Rh, Ir, Pd, Pt or Au with oxygen or a halogen, the gap in r²SCAN+rVV10 was typically 30 to 50% narrower than HSE06's, which may itself be too wide."], "values": {"r²SCAN_gap_without_the_coupling_eV": 2.23, "r²SCAN_gap_with_the_coupling_eV": 2.13, "valence_top_at": "K", "conduction_bottom_at": "L", "valence_spin_splitting_meV": 0, "valence_spin_splitting_coefficient_α_eV_Å": 0, "conduction_spin_splitting_meV": 0, "conduction_spin_splitting_coefficient_α_eV_Å": 0}, "structure": {"cell": {"a": 6.794, "c": 5.947}, "sites": [["K", "2d", "1/3", "2/3", 0.2909], ["Li", "1a", 0, 0, 0], ["Ir", "1b", 0, 0, 0.5], ["Cl", "6i", 0.1628, 0.8372, 0.731]], "relaxed_in": "r²SCAN+rVV10", "starting_structure": "a calculated one, made by putting other elements into a structure from the Materials Project or the Crystallography Open Database and relaxing it with the learned potential PET-OMat"}, "ground_state": {"method": "r²SCAN+rVV10", "program": "dft", "energy_above_hull_meV_per_atom": 0, "magnetic_order": "none"}, "notes_on_the_results": {"notes": ["Without the coupling, the valence edge at M has three levels within 595 meV. With it, the second pair of levels there lies 545 meV lower than the first, and the third 908 meV lower. The closest fit to one threefold level has a split-off energy of 594 meV, with the reverse of the coupling's sign in p orbitals. That doesn't count as a value, since levels so far apart may be unrelated, and fit by chance.", "Without the coupling, the conduction edge isn't a threefold level that lies clear of the other bands, so it gets no split-off energy."]}, "run_times": {"this_property": ["r²SCAN single point, 2 runs (10 atoms): 6 s (48 k-points) and 7 s (180 k-points) on 4 vCPUs (AMD EPYC).", "r²SCAN single point with band energies, 3 runs (10 atoms, 48 k-points): from 7 s (bands at 15 k-points) to 10 s (bands at 53 k-points) on 4 vCPUs (AMD EPYC), summing to 25 s.", "r²SCAN+SOC single point with band energies (10 atoms, 48 k-points, with a search for the band edges over many further k-points): 7 s on 16 vCPUs (AMD EPYC).", "Together these used 4.4 vCPU-minutes."]}}